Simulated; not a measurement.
{"formula": "Hg2OCl", "space_group": "C2/c", "property": "spin–orbit splittings at the band edges", "method": {"name": "r²SCAN with spin–orbit coupling", "program": "dft", "known_error": "In our tests on 11 semiconductors with no atom heavier than tellurium, r²SCAN's split-off energies were typically 5% under the measured ones (in Carrier and Wei, arXiv:cond-mat/0403409), while its gaps are usually too narrow, and its spin splittings have had only one test against measurement (Sakano et al., arXiv:1205.3005)."}, "notes": ["The bands, and so the gap, were made self-consistent with spin–orbit coupling, with no atom moved.", "The crystal has an inversion, which with time reversal keeps every level twofold, so no band's spins are split.", "Coordinates of k are in the reciprocal axes of the conventional cell.", "The remaining notes are on the crystal's structure and ground state.", "The gap in r²SCAN+rVV10 is typically 20 to 30% too narrow, by our tests."], "values": {"r²SCAN_gap_without_the_coupling_eV": 2.21, "r²SCAN_gap_with_the_coupling_eV": 2.21, "valence_top_at": "near k = (0.83, 0, −0.21)", "conduction_bottom_at": "near k = (0.22, 0.05, 0.44)", "valence_spin_splitting_meV": 0, "valence_spin_splitting_coefficient_α_eV_Å": 0, "conduction_spin_splitting_meV": 0, "conduction_spin_splitting_coefficient_α_eV_Å": 0}, "structure": {"cell": {"a": 11.902, "b": 6.576, "c": 9.459, "beta": 106.7}, "sites": [["Hg", "4c", 0.25, 0.25, 0], ["Hg", "4e", 0, 0.6641, 0.25], ["Hg", "8f", 0.0448, 0.22, 0.3921], ["O", "8f", 0.0844, 0.3473, 0.9685], ["Cl", "8f", 0.1867, 0.1458, 0.6381]], "relaxed_in": "r²SCAN+rVV10", "starting_structure": "a calculated one from the Materials Project"}, "ground_state": {"method": "r²SCAN+rVV10", "program": "dft", "energy_above_hull_meV_per_atom": 52, "magnetic_order": "none"}, "notes_on_the_results": {"notes": ["Without the coupling, neither edge is a threefold level that lies clear of the other bands, so no split-off energy is given.", "The remaining notes are on the crystal's structure and ground state.", "The crystal lies 52 meV per atom above another structure of this formula, a measured one (COD 9012342) in space group C2/c too but with its atoms arranged differently."]}, "run_times": {"this_property": ["r²SCAN single point (16 atoms, 30 k-points): 9 s on 4 vCPUs (AMD EPYC).", "r²SCAN single point (16 atoms, 120 k-points): 8 s on 16 vCPUs (AMD EPYC).", "r²SCAN single point with band energies, 2 runs (16 atoms, 30 k-points): 9 s (bands at 41 k-points) and 13 s (bands at 79 k-points) on 16 vCPUs (AMD EPYC).", "r²SCAN single point with band energies (16 atoms, 30 k-points, bands at 15 k-points): 16 s on 4 vCPUs (AMD EPYC).", "r²SCAN+SOC single point with band energies (16 atoms, 30 k-points, with a search for the band edges over many further k-points): 21 s on 16 vCPUs (AMD EPYC).", "Together these used 15 vCPU-minutes."]}}